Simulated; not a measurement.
{"formula": "Ba2TiVS6", "space_group": "C2/m", "property": "effective masses", "method": {"name": "r²SCAN without spin–orbit coupling or phonons, as the bare bands' conductivity masses, averaged over each edge's carriers at 300 K", "program": "The DFT code and BoltzTraP2 26.3.1", "known_error": "Our tests don't cover masses that fail their checks, or that are from a gap under 0.1 eV."}, "notes": ["Carrier masses, by BoltzTraP2 on the DFT code's bands in r²SCAN without spin–orbit coupling, whose gap is 0.07 eV. They are averaged over the carriers in all of a band edge's valleys at 300 K, with one relaxation time. Below, k is in the reciprocal axes of the conventional cell. The figures in these notes are only a guide, and aren't given as values.", "The remaining notes are on the crystal's structure and ground state.", "r²SCAN can choose the wrong magnetic order, or give one to a crystal that really has none."], "caution": "Some of these results are doubtful; see the notes after them.", "values": {"electron_mass_mₑ": null, "hole_mass_mₑ": null}, "structure": {"cell": {"a": 30.667, "b": 6.784, "c": 22.914, "beta": 130.36}, "sites": [["Ba", "4i", 0.047, 0, 0.7362], ["Ba", "4i", 0.0935, 0, 0.5254], ["Ba", "4i", 0.1541, 0, 0.2195], ["Ba", "4i", 0.2013, 0, 0.0203], ["Ba", "4i", 0.3002, 0, 0.4852], ["Ba", "4i", 0.3438, 0, 0.2877], ["Ba", "4i", 0.4016, 0, 0.9674], ["Ba", "4i", 0.449, 0, 0.76], ["Ti", "2a", 0, 0, 0], ["Ti", "2d", 0, 0.5, 0.5], ["Ti", "4i", 0.1184, 0, 0.3723], ["Ti", "4i", 0.2583, 0, 0.7502], ["Ti", "4i", 0.3729, 0, 0.1151], ["V", "4i", 0.0246, 0, 0.8989], ["V", "4i", 0.2057, 0, 0.8268], ["V", "4i", 0.2769, 0, 0.6377], ["V", "4i", 0.4802, 0, 0.608], ["S", "4i", 0.0437, 0, 0.2389], ["S", "4i", 0.0943, 0, 0.0384], ["S", "4i", 0.1533, 0, 0.7043], ["S", "4i", 0.2062, 0, 0.5081], ["S", "4i", 0.2896, 0, 0.9937], ["S", "4i", 0.3469, 0, 0.7861], ["S", "4i", 0.4088, 0, 0.47], ["S", "4i", 0.4574, 0, 0.2606], ["S", "8j", 0.025, 0.2452, 0.0943], ["S", "8j", 0.0296, 0.2554, 0.5972], ["S", "8j", 0.0805, 0.2529, 0.3947], ["S", "8j", 0.0828, 0.2454, 0.8969], ["S", "8j", 0.1669, 0.2494, 0.8436], ["S", "8j", 0.1714, 0.2479, 0.3554], ["S", "8j", 0.2238, 0.2419, 0.6548], ["S", "8j", 0.2263, 0.2695, 0.1563]], "relaxed_in": "r²SCAN", "starting_structure": "a calculated one from the Alexandria database"}, "ground_state": {"method": "r²SCAN", "program": "dft", "energy_above_hull_meV_per_atom": 55, "magnetic_order": "ferromagnetic", "kind_of_order_is_decided_in_this_method": false}, "notes_on_the_results": {"notes": ["Electrons, whose edge lies at the zone-boundary point k = (1, 0, −0.5): 0.96 mₑ along b, 8.66 at 14° from the normal to the ab plane and 10.4 at 14° from a, with a harmonic mean of 2.39. Their density-of-states mass, that of one band with both spins which would hold as many carriers as all their valleys do, is 1.21 mₑ. At the edge's own wavevector, the next band of its spin lies 0.17 eV higher. Among the states within 0.1 eV of the edge, that vertical distance falls to about 0.08 eV. The other spin's edge lies about 0.13 eV higher.", "Holes, whose edge lies at a point near k = (0.92, 0.37, −0.33): 6.11 mₑ along b, 10.2 at 2° from a and 26.3 at 2° from the normal to the ab plane, with a harmonic mean of 10.0. Their density-of-states mass, that of one band with both spins which would hold as many carriers as all their valleys do, is 4.24 mₑ. At the edge's own wavevector, the next band of its spin lies 0.06 eV lower. Among the states within 0.1 eV of the edge, that vertical distance falls to zero. The other spin's edge lies about 0.16 eV lower.", "With a gap under 0.1 eV the masses are unsure, since a slight error in the levels could close it, or change a light mass greatly.", "A check of the slopes at some points suggests that the interpolation makes the holes about 8% too heavy.", "The remaining notes are on the crystal's structure and ground state.", "The crystal's relaxation began in space group R-3m with 20 atoms in the primitive cell, and didn't keep that symmetry.", "Another structure of this formula, one from the Materials Project in space group P-3m1, lies 27 meV per atom below the crystal.", "The magnetic order is undecided, since the lowest states are too close to rank with confidence.", "Calculated moments can open a gap as narrow as this crystal's in one that is really a metal, as r²SCAN's do in TaSe₂, though a real gap may also be wider."]}, "run_times": {"this_property": ["r²SCAN single point with band energies, 10 runs (80 atoms, 60 k-points, spin-polarised): from 3.9 min (bands at 1 k-point) to 18 min (bands at 104 k-points) on 16 vCPUs, summing to 1.8 h.", "BoltzTraP2, band interpolation and Boltzmann transport (80 atoms, 36 bands, 112 irreducible k-points): 10 s on 4 vCPUs (AMD EPYC).", "Together these used 28 vCPU-hours."]}}